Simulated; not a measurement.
{"title": "HBr turning OH into H₂O, on bare tetragonal SrTiO₃(001), SrO-ended (after 1 HBr), with its Br going to Sr", "sort": "an anion's removal by an acid", "process": "chemical etching, by neutral molecules or atoms in a vacuum, with no ions, light or solvent", "equation": "*Sr + *OH + HBr(g) → *Sr–Br + H₂O(g)", "notation": "A star marks an atom that is bound to the rest of the solid, a dot a dangling bond, and (g) one molecule or atom in the gas. A cation is written with every halogen that touches it, shared ones included, and without its other anions, so that isn't its valence.", "surface": "bare tetragonal SrTiO₃(001), SrO-ended. The surface had already been through *Sr + *O + HBr(g) → *Sr–Br + *O–H. Each earlier step gave the lowest such product that a search found, whatever its barrier.", "molecules": ["HBr, hydrogen bromide"], "series": [{"series": "A molecule parts over two of the surface's atoms (the etchant: HBr; the proton's relay: none; the earlier steps: 1 × HBr on one anion; the atoms to which its halves are drawn: a cation and OH)", "what_changes": "the surface and its site", "here": "bare tetragonal SrTiO₃(001), SrO-ended; Sr and OH"}, {"series": "A molecule parts over two of the surface's atoms (the etchant: HX; the proton's relay: none; the surface: bare tetragonal SrTiO₃(001), SrO-ended; the earlier steps: 1 × HX on one O; the atoms to which its halves are drawn: Sr and OH)", "what_changes": "the halogen X", "here": "Br"}], "method": {"slab": "The slab was cut from the bulk crystal, with 5 planes, of which the lowest 2 are held. Its back is bare and relaxed. For this record DFT relaxed all but the 40 held atoms of the slab's 98 (Sr₂₄Ti₁₆HO₅₆Br), in a periodic cell of 11.00 by 11.00 Å at 90° (1.21 nm²) that is 25 Å high.", "dft": "Plane-wave PAW DFT, with a cutoff of 540 eV (around which the plane waves fade out), a 2×2 mesh of k-points shifted from Γ by 0.5 and 0.5 of a step, Gaussian smearing of 0.01 eV and a dipole correction. Each gas is one molecule in a box, at the same cutoff. Structures were converged on r²SCAN+rVV10's own forces, to 0.03 eV/Å unless a doubt says otherwise, by our optimiser, in which a learned potential only chooses the next point. Each energy is then a single point with a search for lower electronic states, magnetic ones included. The values in HSE06-D3(BJ), rev-vdW-DF2, RPBE and ωB97M-V are such single points on r²SCAN+rVV10's structures, and not those methods' own minima or saddles. RPBE has no dispersion term, so can put a state that dispersion binds, as it does a large adsorbed molecule, far too high.", "search": "Paths were searched with the potential PET-MAD (PET-MAD-S 1.6, learned from r²SCAN without spin), with D3(BJ) added. From 4 choices of reacting atoms it relaxed 80 poses with the bonds half made, tried to climb from 4 of them to saddles, and drove the bonds from 26 other starts, and found 4 paths, repeats included. The choices were of these sorts: over two bonded atoms; over two atoms that aren't bonded. 2 of the lowest paths were then tried in DFT. The record gives one that runs downhill from the gas if there is one, and otherwise the lowest, preferring those without side reactions. A lower path, or another reaction altogether, may exist. Any barrier between the gas and the path's start wasn't searched for in DFT. Beside those counts, a second search from 25 new starts, with another learned potential, offered DFT one further path. The lowest product was also sought by a second search, from new starts.", "zero_point_terms": "They are harmonic, from the vibrations of 12 atoms at and around the reacting bonds, with all the others held.", "warnings": "The optimiser's points go through the program's interface for dynamics, which can warn of a trajectory's energy whenever the search jumps to an unrelated structure. A real change of electronic state at a given structure shows against its single point, and is then listed as a doubt."}, "known_errors": ["This sort of step hasn't been checked against measurements. Where 17 saddles from the same search were set against experiments, mostly for small molecules on silicon and metals, r²SCAN+rVV10's energy from the gas was off by 0.38 eV on average (70% of their mean size), and too low in 16.", "In a random 44 steps with a whole barrier, a harder search from another seed moved that by a mean 0.04 eV (3%), and lowered no highest saddle by over 0.05 eV, but in two it found only a barrier 0.3 or 0.5 eV (5 or 48%) higher. Of eight with a partial or stray path, it lowered one by 1.05 eV (75% of those barriers' mean). Of 11 with no barrier, it gave a saddle in one. ", "Energies are electronic ones, extrapolated to no smearing, with no zero-point, thermal or entropy terms and no spin–orbit coupling. They hold for this slab and coverage, and the slab's size wasn't varied for this case.", "A surface that earlier steps prepared may not be in its lowest form. "], "doubts": ["This slab is the plain cut of the crystal's low-temperature form, and leaves out any reconstruction of the real face.", "Some of these results are doubtful; see the notes after them."], "reacting_bonds": {"mechanism_searched": "The molecule's Br goes to Sr. Its H goes to OH, which leaves as H₂O.", "site_and_mechanism": "over two bonded atoms", "bonds_to_form": ["Sr83–Br99", "O89–H100"], "bonds_to_break": ["Br99–H100"], "bonds_free_to_break_or_stay": ["O89–Ti57", "O89–Sr83", "O89–Sr85"]}, "outcome": "No saddle was found. At the path's start the gas has already split, but with Br99 on Sr84 and Sr85. The atoms were dragged into the named bonding, with that on Sr83, and fell out of it when they were let go. So as far as it was followed, the step needs only the rise to the products apart. The rest of the way to the gas wasn't calculated.", "values": [{"quantity": "rise with no saddle", "definition": "The energy of the products apart less that of the path's start. r²SCAN+rVV10 found no saddle on the way. The other methods didn't test for one.", "eV": {"r²SCAN+rVV10": 1.13, "HSE06-D3(BJ)": 1.07, "rev-vdW-DF2": 1.01, "RPBE": 0.6, "ωB97M-V": 1.05}, "agreement": "The slab's 4 methods with dispersion span 0.12 eV, or 11% of r²SCAN+rVV10's value.", "zero_point_term_to_add_eV": {"r²SCAN+rVV10": -0.06}}, {"quantity": "reaction energy", "definition": "The energy of the products apart less that of the reactants apart. It's negative where the step releases energy. The surface after was relaxed from this path's end, and may not be in its lowest form.", "eV": {"r²SCAN+rVV10": -1.05, "HSE06-D3(BJ)": -1.24, "rev-vdW-DF2": -0.98, "RPBE": -1.16, "ωB97M-V": -1.1}, "agreement": "The slab's 4 methods with dispersion agree on the sign, and span 0.26 eV, or 25% of r²SCAN+rVV10's value. RPBE, without dispersion, has the same sign as r²SCAN+rVV10.", "zero_point_term_to_add_eV": {"r²SCAN+rVV10": 0.06}}], "states": {"about": "All of these are r²SCAN+rVV10's, unless a key names another method. An atom's number is its place in the cell, and a bonded neighbour is any atom within about 1.3 times the sum of the covalent radii, which at a saddle can be a mere contact. Energies count from the surface before the step, with any arriving gas far away. Stiff vibrations are the harmonic ones above 1300 cm⁻¹, of the atoms around the reacting bonds alone. A slab's gap and edges are those of the whole thin slab at its k-points, surface states and underside included, so they aren't the material's own. Those points omit Γ, so they can overstate even the slab's gap, and serve only to compare states. Where a molecule has no bound empty level, its LUMO is a state of its box. The dipole is the whole cell's, and is positive where its positive end is on top.", "in_order": [{"state": "the surface before the step", "is": "a minimum", "lengths_Å": {"O89–Ti57": 2.25, "O89–Sr83": 2.55, "O89–Sr85": 2.55}, "stiff_vibrations_per_cm": [3473], "bonded_neighbours_Å": {"Ti57": "O53 1.84, O68 1.93, O79 1.93, O69 1.93, O74 1.94, O89 2.25", "Sr83": "8 O at 2.55 to 2.83", "Sr85": "8 O at 2.55 to 2.86", "O89": "H98 0.98, Ti57 2.25, Sr83 2.55, Sr85 2.55"}, "bader_charges_e": {"Ti57": 2.32, "Sr83": 1.62, "Sr85": 1.62, "O89": -1.39}, "gap_eV": {"r²SCAN+rVV10": 2.72, "HSE06-D3(BJ)": 3.86}, "band_edges_from_the_vacuum_eV": {"r²SCAN+rVV10": {"highest_filled": -5.37, "lowest_empty": -2.64}, "HSE06-D3(BJ)": {"highest_filled": -6.03, "lowest_empty": -2.17}}, "dipole_e_Å": -0.85}, {"state": "the arriving gas", "is": "a molecule of HBr", "lengths_Å": {"Br99–H100": 1.42}, "stiff_vibrations_per_cm": [2637], "bonded_neighbours_Å": {"Br99": "H100 1.42", "H100": "Br99 1.42"}, "bader_charges_e": {"Br99": -0.13, "H100": 0.13}, "homo_lumo_gap_eV": {"r²SCAN+rVV10": 6.8, "HSE06-D3(BJ)": 7.31}}, {"state": "the path's start", "is": "a minimum", "energy_eV": -2.18, "lengths_Å": {"Sr83–Br99": 5.32, "O89–H100": 1.05, "Br99–H100": 3.01, "O89–Ti57": 5.76, "O89–Sr83": 2.75, "O89–Sr85": 4.33}, "stiff_vibrations_per_cm": [1576, 2264, 3808], "bonded_neighbours_Å": {"Ti57": "O53 1.79, O79 1.91, O68 1.91, O69 1.93, O74 1.94", "Sr83": "8 O at 2.53 to 2.91, Br97 3.22", "Sr85": "O90 2.60, O73 2.65, O79 2.66, O95 2.66, O67 2.72, O93 2.95, O69 3.00, Br99 3.20, Br97 3.24", "O89": "H98 0.96, H100 1.05, Sr87 2.74, Sr83 2.75", "Br99": "Sr84 3.11, Sr85 3.20", "H100": "O89 1.05"}, "bader_charges_e": {"Ti57": 2.27, "Sr83": 1.63, "Sr85": 1.62, "O89": -1.3, "Br99": -0.84, "H100": 0.63, "sum over the atoms from the gas": -0.21}, "gap_eV": {"r²SCAN+rVV10": 2.61, "HSE06-D3(BJ)": 3.59}, "dipole_e_Å": -1.26, "other_bonds_since_the_reactants": "Sr83–Br97, Sr84–Br99, Sr85–Br97, Sr85–Br99 and Sr87–O89 formed"}, {"state": "the path's end", "is": "no minimum, but the point to which the atoms were dragged", "energy_eV": -1.48, "lengths_Å": {"Sr83–Br99": 3.62, "O89–H100": 1.02, "Br99–H100": 2.67, "O89–Ti57": 6.21, "O89–Sr83": 2.88, "O89–Sr85": 4.85}, "other_bonds_since_the_reactants": "Sr83–Br97, Sr85–Br97, Sr85–Br99 and Sr87–O89 formed"}, {"state": "the surface after the step", "is": "a minimum", "lengths_Å": {"Sr83–Br99": 5.27}, "bonded_neighbours_Å": {"Ti57": "O53 1.79, O79 1.91, O68 1.92, O69 1.92, O74 1.94", "Sr83": "O71 2.55, O68 2.55, O91 2.60, O95 2.63, O76 2.69, O79 2.74, O96 2.85, Br97 3.23", "Sr85": "O90 2.62, O67 2.65, O73 2.65, O79 2.67, O95 2.89, O93 2.90, O69 3.01, Br99 3.13, Br97 3.24", "Br99": "Sr84 3.05, Sr85 3.13"}, "bader_charges_e": {"Ti57": 2.26, "Sr83": 1.61, "Sr85": 1.62, "Br99": -0.84}, "gap_eV": {"r²SCAN+rVV10": 2.5, "HSE06-D3(BJ)": 3.47}, "band_edges_from_the_vacuum_eV": {"r²SCAN+rVV10": {"highest_filled": -5.74, "lowest_empty": -3.24}, "HSE06-D3(BJ)": {"highest_filled": -6.26, "lowest_empty": -2.79}}, "dipole_e_Å": -1.25, "other_bonds_since_the_reactants": "Sr83–Br97, Sr84–Br99, Sr85–Br97 and Sr85–Br99 formed"}, {"state": "the leaving gas", "is": "a molecule of H₂O", "lengths_Å": {"O89–H100": 0.96}, "stiff_vibrations_per_cm": [1642, 3810, 3913], "bonded_neighbours_Å": {"O89": "H98 0.96, H100 0.96", "H100": "O89 0.96"}, "bader_charges_e": {"O89": -1.14, "H100": 0.57}, "homo_lumo_gap_eV": {"r²SCAN+rVV10": 7.22, "HSE06-D3(BJ)": 7.97}}]}, "structures": {"about": "Positions in Å of the reacting groups and the atoms that hold them, with the vacuum along +z. The minima and saddles are r²SCAN+rVV10's. The slab is periodic in its plane, so two bonded atoms may be printed a cell apart.", "the path's start": "O53 11.00 0.00 9.96; Ti57 10.99 0.01 11.76; O68 9.57 -1.23 12.06; O69 12.46 1.23 12.04; O74 12.25 -1.43 12.06; O79 9.78 1.46 12.04; Sr83 8.05 -0.05 13.81; Sr84 8.22 5.49 13.82; Sr85 10.89 3.00 13.90; Sr87 16.48 2.76 13.75; O89 7.15 1.77 15.68; H98 7.43 2.05 16.55; Br99 9.48 4.36 16.43; H100 7.74 2.34 15.03", "the surface after the step": "O53 10.99 0.00 9.96; Ti57 10.99 0.01 11.75; O68 9.58 -1.24 12.07; O69 12.46 1.23 12.03; O74 12.26 -1.42 12.06; O79 9.77 1.45 12.07; Sr83 8.10 0.03 13.72; Sr84 8.16 5.50 13.84; Sr85 10.92 3.00 13.91; Sr87 16.48 2.79 13.68; Br99 9.51 4.38 16.34"}, "notes_on_the_results": {"doubts": ["The path's start is a minimum at -2.18 eV in r²SCAN+rVV10, in which Br99–H100 parted already. No saddle was located for that, and the path covers only the way on from there.", "One of the potential's lowest adsorbed complexes reacted as DFT relaxed it, by this step or another, so there may be a way with no barrier."]}, "run_times": ["search for the lowest product with the learned potential PET-MAD and D3(BJ), 2 runs (98 to 100 atoms): 242 to 353 s each on 16 vCPUs (AMD EPYC, Intel Xeon).", "r²SCAN+rVV10 relaxation, with the learned potential PET-MAD choosing the steps, 12 runs (96 to 100 atoms): 108 to 770 s each on 16 vCPUs (AMD EPYC, AMD EPYC 9755, Intel Xeon, Intel Xeon 6975P-C).", "r²SCAN+rVV10 single point, with a search for lower electronic states, 14 runs (96 to 100 atoms): 177 to 977 s each on 16 vCPUs (AMD EPYC, AMD EPYC 9755, Intel Xeon, Intel Xeon 6975P-C).", "r²SCAN+rVV10 relaxation of a molecule in the DFT code, with the learned potential PET-MAD choosing the steps, 2 runs (2 to 3 atoms): 13 to 52 s each on 8 vCPUs (AMD EPYC, Intel Xeon).", "r²SCAN+rVV10 single point of a molecule in the DFT code, with a search for lower electronic states, 2 runs (2 to 3 atoms): 16 to 30 s each on 8 vCPUs (AMD EPYC, Intel Xeon).", "relaxations with the learned potential PET-MAD and D3(BJ), 2 runs (97 to 98 atoms): 131 to 214 s each on 8 vCPUs (AMD EPYC, Intel Xeon).", "search for the step's paths with the learned potential PET-MAD and D3(BJ) (100 atoms): 6,338 s on 16 vCPUs (AMD EPYC).", "starts for a second search with the learned potential PET-MAD and D3(BJ) (100 atoms): 254 s on 8 vCPUs (AMD EPYC).", "searches for saddles and their ends with a learned potential, and not DFT (100 atoms): 71 s on one shared H100.", "single points on a second search's paths with the learned potential PET-MAD and D3(BJ) (100 atoms): 131 s on 4 vCPUs (AMD EPYC).", "r²SCAN+rVV10 search for saddles and their ends in the DFT code, with the learned potential PET-MAD choosing the steps (100 atoms): 3,127 s on 16 vCPUs (AMD EPYC).", "first guesses at the step's saddles with the learned potential PET-MAD and D3(BJ) (100 atoms): 281 s on 16 vCPUs (AMD EPYC).", "relaxations with a learned potential, and not DFT (97 atoms): 34 s on one shared H100.", "checks of the proposed structures with the learned potential PET-MAD and D3(BJ) (100 atoms): 54 s on 8 vCPUs (Intel Xeon).", "rev-vdW-DF2 single point, with a search for lower electronic states, 2 runs (97 to 98 atoms): 99 to 123 s each on 16 vCPUs (AMD EPYC).", "RPBE single point, with a search for lower electronic states, 2 runs (97 to 98 atoms): 81 to 106 s each on 16 vCPUs (AMD EPYC, Intel Xeon).", "HSE06-D3(BJ) single point, with a search for lower electronic states, 2 runs (97 to 98 atoms): 28 to 36 s each on one H100.", "ωB97M-V single point, with a search for lower electronic states, 2 runs (97 to 98 atoms): 90 to 115 s each on one H100.", "rev-vdW-DF2 single point of a molecule in the DFT code, with a search for lower electronic states, 2 runs (2 to 3 atoms): 11 to 28 s each on 8 vCPUs (AMD EPYC, Intel Xeon).", "RPBE single point of a molecule in the DFT code, with a search for lower electronic states, 2 runs (2 to 3 atoms): 6 to 15 s each on 8 vCPUs (AMD EPYC, Intel Xeon).", "HSE06-D3(BJ) single point of a molecule in the DFT code, with a search for lower electronic states, 2 runs (2 to 3 atoms): 13 to 23 s each on 8 vCPUs (AMD EPYC, Intel Xeon).", "ωB97M-V single point of a molecule in the DFT code, with a search for lower electronic states, 2 runs (2 to 3 atoms): 33 to 164 s each on 8 vCPUs (AMD EPYC, Intel Xeon).", "rev-vdW-DF2 single points on 2 structures in the DFT code, with a search for lower electronic states (100 atoms): 406 s on 16 vCPUs (Intel Xeon).", "RPBE single points on 2 structures in the DFT code, with a search for lower electronic states (100 atoms): 165 s on 16 vCPUs (AMD EPYC).", "HSE06-D3(BJ) single points on 2 structures in the DFT code, with a search for lower electronic states (100 atoms): 56 s on one H100.", "ωB97M-V single points on 2 structures in the DFT code, with a search for lower electronic states (100 atoms): 219 s on one H100.", "r²SCAN+rVV10 force constants by finite differences in the DFT code, 3 runs (97 to 100 atoms): 955 to 2,049 s each on 16 vCPUs (AMD EPYC, Intel Xeon).", "r²SCAN+rVV10 force constants by finite differences in the DFT code, 2 runs (2 to 3 atoms): 20 to 95 s each on 8 vCPUs (AMD EPYC, Intel Xeon)."]}